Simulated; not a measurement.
{"formula": "Y2ZnO4", "space_group": "Fd-3m", "property": "electric field gradients and quadrupole couplings", "method": {"name": "r²SCAN", "program": "dft", "known_error": "In our tests on 74 crystals, 83 quadrupole couplings of various elements lay typically 10% from the measured ones, and within 25% four times in five, though small ones can be far off."}, "notes": ["The gradients are for atoms at rest. Vzz is the tensor's principal value of largest size. A coupling is the size of eQVzz/h, for the isotope's tabulated quadrupole moment Q (Stone, IAEA, INDC(NDS)-0833, 2021).", "The remaining notes are on the crystal's structure and ground state.", "The gap in r²SCAN is typically 20 to 30% too narrow, by our tests."], "caution": "The crystal's structure or ground state is in some doubt; see the notes after the results.", "structure": {"origin_choice": 2, "cell": {"a": 9.265}, "sites": [["Y", "16c", 0, 0, 0], ["Zn", "8b", 0.375, 0.375, 0.375], ["O", "32e", 0.2448, 0.2448, 0.2448]], "relaxed_in": "r²SCAN", "starting_structure": "a calculated one from the Open Quantum Materials Database"}, "values": {"sites": {"Y": {"Vzz_1e21_V_per_m2": 1.06, "asymmetry": 0.0}, "Zn": {"Vzz_1e21_V_per_m2": 0.0}, "O": {"Vzz_1e21_V_per_m2": 5.67, "asymmetry": 0.0, "Vzz_axis": "along ⟨111⟩ (towards a neighbouring Zn)", "isotope": "17O", "quadrupole_coupling_size_MHz": 3.51, "highest_NQR_line_MHz": 1.05}}}, "ground_state": {"method": "r²SCAN", "program": "dft", "energy_above_hull_meV_per_atom": 196, "magnetic_order": "none"}, "notes_on_the_results": {"notes": ["Among the atoms of O, Vzz lies along 4 different directions.", "By Löwdin's projections, O's p orbital along the axis of Vzz holds 1.65 electrons, and the two across it 1.73 each on average. These counts move charge from anions to cations, so they compare only between sites with like neighbours, and to about 0.03 electron. In our tests an imbalance of under 0.2 electron followed the gradient poorly.", "The remaining notes are on the crystal's structure and ground state.", "Another structure of this formula, one built by analogy with a form of Y₂HgO₄, in space group C2/m, lies 133 meV per atom below the crystal."]}, "run_times": {"this_property": ["r²SCAN single point with electric field gradients (14 atoms, 6×6×6 k-mesh): 7 s on 4 vCPUs (AMD EPYC).", "r²SCAN single point (14 atoms, 6×6×6 k-mesh): 10 s on 4 vCPUs (AMD EPYC).", "Together these used 68 vCPU-seconds."]}}